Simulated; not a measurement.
{"series": "Permittivity and gap: rock-salt SrO with n times 1 Mg for Sr, with its cations in a quasi-random order, stress-free", "what_changes": "the share", "about": "These values are gathered from the members' own records, and the series may have further members that aren't given here. A pair of members is compared in the methods that have both. The methods disagree on it if two put it in opposite orders, each by more than any stated margin, and it's otherwise too close to tell if one is within that margin. Signs are counted likewise. A percentage is null where the mean size is within the margin. Agreement between methods doesn't show that they're right.", "quantities": [{"quantity": "1000 over the mean static permittivity", "methods_and_checks": [{"for": ["n = 0"], "about": "DFT in VASP at 0 K, in small ordered cells, from structures that the learned potential PET-MAD proposed. Each functional has its own relaxations. Of the checks against measurements that bear on such cells, r²SCAN+rVV10 passed 2 and missed none, as the members' records say."}, {"for": ["n = 1 in 16 formula units, Sr₁₅MgO₁₆", "n = 2 in 16 formula units, Sr₁₄Mg₂O₁₆", "n = 4 in 16 formula units, Sr₁₂Mg₄O₁₆"], "about": "DFT in VASP at 0 K, in small ordered cells, from structures that the learned potential PET-MAD proposed. Each functional has its own relaxations. Of the checks against measurements that bear on such cells, r²SCAN+rVV10 passed 2 and missed 1, as the members' records say. It missed the check of changes with doping and alloying. A doped cell is one arrangement in one shape of cell, either of which can decide the sign of a change."}], "members": [{"member": "n = 0", "r²SCAN+rVV10": 58.7, "PBEsol": 50.9, "LDA": 54.1}, {"member": "n = 1 in 16 formula units, Sr₁₅MgO₁₆", "note": "By formal charges, its ions' shifts give a polarisation in µC/cm² of 6.5 in r²SCAN+rVV10, 6.6 in PBEsol and 6.3 in the LDA.", "r²SCAN+rVV10": 60.9, "PBEsol": 54.1, "LDA": 55.9}, {"member": "n = 2 in 16 formula units, Sr₁₄Mg₂O₁₆", "note": "By formal charges, its ions' shifts give a polarisation in µC/cm² of 9.6 in r²SCAN+rVV10, 9.6 in PBEsol and 9 in the LDA. Its own record lists a doubt.", "r²SCAN+rVV10": 41.6, "PBEsol": 28.3, "LDA": 38.1}, {"member": "n = 4 in 16 formula units, Sr₁₂Mg₄O₁₆", "note": "As the cell repeats, its added Mg atoms form endless rows of sites under 4 Å apart. By formal charges, its ions' shifts give a polarisation in µC/cm² of 14 in r²SCAN+rVV10, 13.8 in PBEsol and 13.5 in the LDA.", "r²SCAN+rVV10": 51.5, "PBEsol": 41.6, "LDA": 43.8}], "agreement": {"margin": 0.6, "all methods": {"on_each_member's_sign": {"agree": 4, "disagree": 0}, "on_each_pair's_order": {"agree": 6, "disagree": 0}}, "PBEsol against r²SCAN+rVV10": {"on_each_member's_sign": {"agree": 4, "disagree": 0}, "on_each_pair's_order": {"agree": 6, "disagree": 0}, "mean_difference": -9.45, "mean_absolute_difference_as_percent_of_the_mean_size": 17.8, "mean_absolute_difference_in_changes_between_members_as_percent_of_their_mean_size": 33.2}, "LDA against r²SCAN+rVV10": {"on_each_member's_sign": {"agree": 4, "disagree": 0}, "on_each_pair's_order": {"agree": 6, "disagree": 0}, "mean_difference": -5.2, "mean_absolute_difference_as_percent_of_the_mean_size": 9.8, "mean_absolute_difference_in_changes_between_members_as_percent_of_their_mean_size": 20.0}}}, {"quantity": "the permittivity between fields of ±1 MV/cm along the most polarisable axis", "methods_and_checks": [{"for": ["n = 0"], "about": "DFT in VASP at 0 K, in small ordered cells, from structures that the learned potential PET-MAD proposed. Each functional has its own relaxations. For such cells it has no check against measurements."}, {"for": ["n = 1 in 16 formula units, Sr₁₅MgO₁₆", "n = 2 in 16 formula units, Sr₁₄Mg₂O₁₆", "n = 4 in 16 formula units, Sr₁₂Mg₄O₁₆"], "about": "DFT in VASP at 0 K, in small ordered cells, from structures that the learned potential PET-MAD proposed. Each functional has its own relaxations. For such cells it has no check against measurements. A doped cell is one arrangement in one shape of cell, either of which can decide the sign of a change."}], "members": [{"member": "n = 0", "r²SCAN+rVV10": 16.9, "PBEsol": 19.6, "LDA": 18.7}, {"member": "n = 1 in 16 formula units, Sr₁₅MgO₁₆", "r²SCAN+rVV10": 16.4, "PBEsol": 18.5, "LDA": 17.9}, {"member": "n = 2 in 16 formula units, Sr₁₄Mg₂O₁₆", "note": "The field switches it in the LDA. Its own record lists a doubt.", "r²SCAN+rVV10": 36.4, "PBEsol": 50.0, "LDA": 65.0}, {"member": "n = 4 in 16 formula units, Sr₁₂Mg₄O₁₆", "note": "As the cell repeats, its added Mg atoms form endless rows of sites under 4 Å apart.", "r²SCAN+rVV10": 23.9, "PBEsol": 32.0, "LDA": 28.0}], "agreement": {"margin": 1.1, "all methods": {"on_each_member's_sign": {"agree": 4, "disagree": 0}, "on_each_pair's_order": {"agree": 5, "disagree": 0, "too_close_to_tell": 1}}, "PBEsol against r²SCAN+rVV10": {"on_each_member's_sign": {"agree": 4, "disagree": 0}, "on_each_pair's_order": {"agree": 5, "disagree": 0, "too_close_to_tell": 1}, "mean_difference": 6.63, "mean_absolute_difference_as_percent_of_the_mean_size": 28.3, "mean_absolute_difference_in_changes_between_members_as_percent_of_their_mean_size": 59.6}, "LDA against r²SCAN+rVV10": {"on_each_member's_sign": {"agree": 4, "disagree": 0}, "on_each_pair's_order": {"agree": 5, "disagree": 0, "too_close_to_tell": 1}, "mean_difference": 9.0, "mean_absolute_difference_as_percent_of_the_mean_size": 38.5, "mean_absolute_difference_in_changes_between_members_as_percent_of_their_mean_size": 124.8}}}, {"quantity": "the gap, in eV", "methods_and_checks": [{"for": ["n = 0"], "about": "DFT in VASP at 0 K, in small ordered cells, from structures that the learned potential PET-MAD proposed. Each functional has its own relaxations, but for the hybrids and any G₀W₀, which are on the r²SCAN+rVV10 structures. Of the checks against measurements that bear on such cells, HSE06 passed 1 and missed none, as the members' records say."}, {"for": ["n = 1 in 16 formula units, Sr₁₅MgO₁₆", "n = 2 in 16 formula units, Sr₁₄Mg₂O₁₆", "n = 4 in 16 formula units, Sr₁₂Mg₄O₁₆"], "about": "DFT in VASP at 0 K, in small ordered cells, from structures that the learned potential PET-MAD proposed. Each functional has its own relaxations, but for the hybrids and any G₀W₀, which are on the r²SCAN+rVV10 structures. Of the checks against measurements that bear on such cells, HSE06 passed 1 and missed none, as the members' records say. A doped cell is one arrangement in one shape of cell, either of which can decide the sign of a change."}], "members": [{"member": "n = 0", "r²SCAN+rVV10": 3.75, "PBEsol": 3.19, "LDA": 3.11, "HSE06": 4.81, "dielectric-dependent hybrid": 5.62, "G₀W₀": 5.32}, {"member": "n = 1 in 16 formula units, Sr₁₅MgO₁₆", "r²SCAN+rVV10": 3.87, "PBEsol": 3.32, "LDA": 3.24, "HSE06": 4.94, "dielectric-dependent hybrid": 5.75}, {"member": "n = 2 in 16 formula units, Sr₁₄Mg₂O₁₆", "note": "Its own record lists a doubt.", "r²SCAN+rVV10": 3.89, "PBEsol": 3.35, "LDA": 3.25, "HSE06": 4.97, "dielectric-dependent hybrid": 5.79}, {"member": "n = 4 in 16 formula units, Sr₁₂Mg₄O₁₆", "note": "As the cell repeats, its added Mg atoms form endless rows of sites under 4 Å apart.", "r²SCAN+rVV10": 3.89, "PBEsol": 3.24, "LDA": 3.4, "HSE06": 4.83, "dielectric-dependent hybrid": 5.65}], "agreement": {"margin": 0.02, "all methods": {"on_each_member's_sign": {"agree": 4, "disagree": 0}, "on_each_pair's_order": {"agree": 2, "disagree": 2, "too_close_to_tell": 2}}, "PBEsol against r²SCAN+rVV10": {"on_each_member's_sign": {"agree": 4, "disagree": 0}, "on_each_pair's_order": {"agree": 3, "disagree": 0, "too_close_to_tell": 3}, "mean_difference": -0.575, "mean_absolute_difference_as_percent_of_the_mean_size": 14.9, "mean_absolute_difference_in_changes_between_members_as_percent_of_their_mean_size": 77.3}, "LDA against r²SCAN+rVV10": {"on_each_member's_sign": {"agree": 4, "disagree": 0}, "on_each_pair's_order": {"agree": 3, "disagree": 0, "too_close_to_tell": 3}, "mean_difference": -0.6, "mean_absolute_difference_as_percent_of_the_mean_size": 15.6, "mean_absolute_difference_in_changes_between_members_as_percent_of_their_mean_size": 104.5}, "HSE06 against r²SCAN+rVV10": {"on_each_member's_sign": {"agree": 4, "disagree": 0}, "on_each_pair's_order": {"agree": 2, "disagree": 0, "too_close_to_tell": 4}, "mean_difference": 1.04, "mean_absolute_difference_as_percent_of_the_mean_size": 26.9, "mean_absolute_difference_in_changes_between_members_as_percent_of_their_mean_size": 97.7}, "dielectric-dependent hybrid against r²SCAN+rVV10": {"on_each_member's_sign": {"agree": 4, "disagree": 0}, "on_each_pair's_order": {"agree": 3, "disagree": 0, "too_close_to_tell": 3}, "mean_difference": 1.85, "mean_absolute_difference_as_percent_of_the_mean_size": 48.1, "mean_absolute_difference_in_changes_between_members_as_percent_of_their_mean_size": 97.7}}}]}